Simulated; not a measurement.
{"formula": "Mn2O3", "space_group": "R-3", "property": "magnetic ground state among collinear orders", "method": {"name": "r²SCAN+U (U = 1.7 eV on Mn)", "program": "dft", "known_error": "On oxides and halides with a U in our tests, it told rightly whether a magnet has a net moment or is an antiferromagnet in 158 of 184, missed measured ordered moments by 0.3 μB on average, and gave an order to 10 of 11 that really have none. Its competing phases and elements may have used any of our builds. Put on one zero, their energies agreed within 0.13 meV per atom in nine of ten, but about one magnetic run in fifty ended in another state."}, "notes": ["The moments are spins alone, and a site's is that within a sphere whose radius is about 0.4 of its atom's shortest bond.", "A label such as Mn1 counts that element's sites, in the structure's order.", "A crystal with this formula and space group has been made, but this one began from another, predicted structure, and needn't have the same arrangement of atoms.", "In our tests on oxides, the gap in r²SCAN with a U missed measured ones by 0.5 eV on average, and was about as often too wide as too narrow."], "caution": "Some of these results are doubtful; see the notes after them.", "values": {"magnetic_order": "antiferromagnetic", "kind_of_order_is_decided_in_this_method": true, "net_moment_μB_per_formula_unit": 0.0, "site_moments_μB": {"Mn1": [4.06, -4.06], "Mn2": [2.62, -2.62]}, "list_of_orders": [{"order": "spins opposed in all of the Mn1–Mn2 pairs at 2.87 Å, all of the Mn2–Mn2 pairs at 2.93 Å, all of the Mn1–Mn1 pairs at 3.02 Å and none of the Mn1–Mn2 pairs at 3.93 Å", "energy_meV_per_magnetic_atom": -9.4}, {"order": "the ground state's order (spins opposed in none of the Mn1–Mn2 pairs at 2.87 Å, none of the Mn2–Mn2 pairs at 2.93 Å, all of the Mn1–Mn1 pairs at 3.02 Å and none of the Mn1–Mn2 pairs at 3.93 Å)", "energy_meV_per_magnetic_atom": -4.4}, {"order": "parallel spins", "energy_meV_per_magnetic_atom": 0}]}, "structure": {"cell": {"a": 5.006, "c": 14.191}, "sites": [["Mn", "6c", 0, 0, 0.1372], ["Mn", "6c", 0, 0, 0.3403], ["O", "18f", 0.0136, 0.3801, 0.9244]], "relaxed_in": "r²SCAN+U (U = 1.7 eV on Mn)", "starting_structure": "a calculated one from the Open Quantum Materials Database"}, "ground_state": {"method": "r²SCAN+U", "program": "dft", "energy_above_hull_meV_per_atom": 29}, "notes_on_the_results": {"notes": ["By their coarse meshes of k-points, the list's energies can be several meV off.", "The crystal lies 29 meV per atom above another structure of this formula, a measured one (COD 9007520) in space group Pbca.", "Spins are parallel out to 2.90 Å, and opposed in all of the Mn1–Mn1 pairs at 3.01 Å and in all of the Mn1–Mn2 pairs at 3.43 Å. The pairs that O bridges at over 140° are Mn–O–Mn at 3.94 Å (140°), all parallel.", "This is the lowest state found from 18 collinear starts. The list's distances and energies, per Mn, are from rougher runs with fewer k-points, on the structure relaxed from parallel spins. With the two compared states relaxed and with the full k-points, this state lies 18.3 meV per Mn below parallel spins. The order that is lowest in the list ends 2.1 meV per Mn above this one. The list leaves out further states, from +4.5 up."]}}